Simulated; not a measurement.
{"formula": "Ca2NiIrN2", "space_group": "P4_2/mnm", "property": "electric field gradients and quadrupole couplings", "method": {"name": "r²SCAN", "program": "dft", "known_error": "These runs use's own PAW data, which differ from the ground state's."}, "notes": ["The gradients are for atoms at rest. Vzz is the tensor's principal value of largest size. A coupling is the size of eQVzz/h, for the isotope's tabulated quadrupole moment Q (Stone, IAEA, INDC(NDS)-0833, 2021).", "Spin–orbit coupling is left out, which can move the gradients at and beside Ir. In our tests it moved some heavy elements' by next to nothing, and Bi's in Bi₂Se₃ by over half."], "caution": "Some of these results are doubtful; see the notes after them.", "structure": {"cell": {"a": 5.11, "c": 7.164}, "sites": [["Ca", "4d", 0, 0.5, 0.25], ["Ni", "2a", 0, 0, 0], ["Ir", "2b", 0, 0, 0.5], ["N", "4f", 0.2416, 0.2416, 0]], "relaxed_in": "r²SCAN", "starting_structure": "a calculated one, made by putting other elements into a structure from the Materials Project or the Crystallography Open Database and relaxing it with the learned potential PET-OMat"}, "values": {"sites": {"Ca": {"Vzz_1e21_V_per_m2": -1.45, "asymmetry": 0.0, "isotope": "43Ca", "quadrupole_coupling_size_MHz": 1.43, "highest_NQR_line_MHz": 0.307}, "Ni": {"Vzz_1e21_V_per_m2": null}, "Ir": {"Vzz_1e21_V_per_m2": -57.6, "asymmetry": 0.02, "Vzz_axis": "at right angles to c (towards a neighbouring N)", "isotope": "191Ir", "quadrupole_coupling_size_MHz": 1136, "highest_NQR_line_MHz": 568}, "N": {"Vzz_1e21_V_per_m2": -3.95, "asymmetry": 0.09, "isotope": "14N", "quadrupole_coupling_size_MHz": 1.95, "highest_NQR_line_MHz": 1.5}}}, "ground_state": {"method": "r²SCAN", "program": "dft", "energy_above_hull_meV_per_atom": 0, "magnetic_order": "none"}, "notes_on_the_results": {"notes": ["In 10²¹ V/m², Vzz comes out as −1.73 (asymmetry 0.16) at Ni. That isn't given as a value, since it changes much with the k-points.", "Among the atoms of Ir, Vzz lies along 2 different directions.", "By Löwdin's projections in the DFT code, Ir's d orbitals hold 7.76 electrons, and dxy + dx²−y² − (dxz + dyz)/2 − dz² is +1.04, with z along the axis of Vzz. These counts move charge from anions to cations, so they compare only between sites with like neighbours, and to about 0.03 electron. A positive imbalance makes Vzz more positive, but uneven p orbitals, which aren't counted, often outweigh it.", "The gradient at Ir is less sure than the known error says.", "At Ca and N, a coarser mesh of k-points may change the gradient by up to a quarter, or by 0.04 × 10²¹ V/m² where it is small."]}, "run_times": {"this_property": ["r²SCAN single point with electric field gradients (12 atoms, 972 k-points): 24 s on 4 vCPUs (Intel Xeon).", "r²SCAN single point with electric field gradients on a coarser k-mesh as a check (12 atoms, 490 k-points): 19 s on 4 vCPUs (Intel Xeon).", "r²SCAN single point (12 atoms, 490 k-points): 33 s on 4 vCPUs (AMD EPYC).", "Together these used 5.1 vCPU-minutes."]}}